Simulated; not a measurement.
{"formula": "CaNi2O4", "space_group": "P2/c", "property": "dielectric response", "method": {"name": "r²SCAN+U (U = 2.4 eV on Ni) finite displacements for the vibrations and the Born charges, by forces and Berry phases, and HSE06 perturbation theory for the electronic permittivity, at 0 K, in its magnetic order", "program": "dft", "known_error": "In our tests of this method on magnetic insulators in which HSE06 gave a value, most of them with a U, the electronic permittivity was typically 5% from the measured one (12 crystals, whose mean errors reached 10%), and the static one typically 7% (15, many measured at room temperature, whose mean errors reached 21%)."}, "notes": ["Perturbation theory here doesn't take r²SCAN with spin, so the electronic permittivity is HSE06's, on the same structure.", "The indices and the reflectance, at normal incidence, hold well below the gap and above the vibrations, and the polarisability is by Clausius and Mossotti's relation. A single permittivity is a mean over directions, and the single index and the reflectance follow from the mean electronic permittivity. The principal indices are listed lowest first, and the birefringence is their spread.", "Tensors have x along a and y in the plane of a and b, and a Born tensor is that of the atom at its site's listed position, with a row for each direction of the field. An element's sites are numbered in the structure's order.", "The listed frequencies are harmonic, at Γ and transverse, with each degenerate set given once. Stability away from Γ wasn't calculated.", "The remaining notes are on the crystal's structure and ground state.", "In our tests on oxides, the gap in r²SCAN with a U missed measured ones by 0.5 eV on average, and was about as often too wide as too narrow.", "r²SCAN+U can choose the wrong magnetic order, or give one to a crystal that really has none."], "caution": "Some of these results are doubtful; see the notes after them.", "values": {"static_permittivity": 9.94, "electronic_permittivity": 5.24, "ionic_permittivity": 4.7, "refractive_index": 2.29, "principal_refractive_indices": [1.932, 2.381, 2.516], "birefringence": 0.584, "reflectance_below_the_gap": 0.154, "electronic_polarisability_Å3_per_formula_unit": 10.9, "static_permittivity_tensor": [[11.2, 0, -0.07], [0, 10.4, 0], [-0.07, 0, 8.25]], "electronic_permittivity_tensor": [[5.67, 0, 0.01], [0, 6.33, 0], [0.01, 0, 3.73]], "born_charges_e": [{"site": "Ca1", "mean": 2.68, "tensor": [[2.04, 0, -0.06], [0, 2.02, 0], [0.09, 0, 3.98]]}, {"site": "Ca2", "mean": 2.68, "tensor": [[2.12, 0, -0.03], [0, 1.95, 0], [-0.03, 0, 3.95]]}, {"site": "Ni1", "mean": 2.27, "tensor": [[3.12, 0.11, 0.07], [-0.06, 2.93, -0.18], [0.11, 0.09, 0.77]]}, {"site": "Ni2", "mean": 2.25, "tensor": [[3.04, 0.46, 0.29], [0.31, 2.84, -0.26], [0.23, 0.04, 0.87]]}, {"site": "Ni3", "mean": 2.09, "tensor": [[2.52, -0.55, -0.23], [-0.28, 2.8, -0.27], [-0.22, -0.09, 0.94]]}, {"site": "O1", "mean": -1.88, "tensor": [[-2.07, -0.36, 0.26], [-0.48, -1.94, 0.16], [0.15, 0.05, -1.63]]}, {"site": "O2", "mean": -1.71, "tensor": [[-1.82, 0.16, -0.21], [0.2, -2.05, -0.16], [-0.17, -0.26, -1.25]]}, {"site": "O3", "mean": -1.63, "tensor": [[-1.76, -0.46, -0.11], [-0.33, -1.98, -0.21], [-0.1, -0.17, -1.16]]}, {"site": "O4", "mean": -1.81, "tensor": [[-2.02, -0.02, 0.15], [-0.05, -1.71, -0.22], [0.13, -0.03, -1.69]]}], "infrared_active_frequencies_cm-1": [58, 74, 149, 164, 181, 193, 201, 220, 230, 246, 248, 251, 260, 267, 275, 275, 306, 314, 319, 371, 374, 388, 389, 391, 396, 398, 399, 443, 446, 473, 487, 514, 516, 534, 535, 540, 546, 553, 568, 573, 588, 606, 616, 631, 667], "permittivity_that_each_adds": [0.02, 0.02, 0.44, 0.0, 0.23, 0.02, 0.08, 0.0, 0.11, 0.17, 0.09, 0.04, 0.14, 0.0, 0.03, 0.03, 0.0, 0.91, 0.04, 0.28, 0.01, 0.01, 0.07, 0.04, 0.11, 0.03, 0.05, 0.23, 0.0, 0.06, 0.01, 0.07, 0.11, 0.02, 0.32, 0.09, 0.02, 0.22, 0.01, 0.04, 0.07, 0.14, 0.21, 0.11, 0.01], "other_optical_frequencies_cm-1": [126, 129, 187, 203, 219, 221, 224, 248, 268, 269, 276, 287, 288, 322, 346, 357, 383, 384, 399, 405, 427, 433, 437, 439, 465, 469, 528, 529, 546, 550, 562, 563, 592, 602, 619, 626], "highest_polar_longitudinal_frequency_cm-1": 686}, "structure": {"cell": {"a": 5.842, "b": 4.942, "c": 11.935, "beta": 114.83}, "sites": [["Ca", "2e", 0, 0.1369, 0.25], ["Ca", "2f", 0.5, 0.5272, 0.25], ["Ni", "2a", 0, 0, 0], ["Ni", "2d", 0.5, 0, 0], ["Ni", "4g", 0.2418, 0.4961, 0.9916], ["O", "4g", 0.116, 0.3224, 0.0986], ["O", "4g", 0.1959, 0.1733, 0.9038], ["O", "4g", 0.3029, 0.1838, 0.586], ["O", "4g", 0.3862, 0.328, 0.3969]], "relaxed_in": "r²SCAN+U (U = 2.4 eV on Ni)", "starting_structure": "a calculated one from the Materials Project"}, "ground_state": {"method": "r²SCAN+U", "program": "dft", "energy_above_hull_meV_per_atom": 7, "magnetic_order": "ferrimagnetic", "kind_of_order_is_decided_in_this_method": false}, "notes_on_the_results": {"notes": ["Of the 4.70 that the ions add to the mean permittivity, 0.91 comes from the vibration at 314 cm⁻¹ (kinetic energy 62% Ca, 23% Ni and 15% O) and 0.44 from that at 149 cm⁻¹ (75% Ca and 19% Ni). The polar vibrations' mean frequency, weighted by what each adds and taken over inverse squares, is 281 cm⁻¹. That leaves out those under 149 cm⁻¹, which together add only 0.05.", "The lowest optical vibration's kinetic energy is 66% Ni and 32% O, and the highest one's 76% O and 24% Ni.", "Where the gap without exact exchange is narrow or closed, as it is here, HSE06's electronic permittivity can be far off.", "The structure's symmetry forbids piezoelectricity.", "For comparison, the crystal was relaxed again and calculated wholly in PBEsol, with a U of 6.2 eV on Ni. Its volume there is 0.5% smaller. That gives a mean electronic permittivity of 7.27 and a static one of 12.0, with the lowest vibration at 57 cm⁻¹. That relaxation, and any run in PBEsol with phonons or Berry phases, count in this record's times, but not in its values.", "The remaining notes are on the crystal's structure and ground state.", "The magnetic order is undecided, since the lowest states are too close to rank with confidence."]}, "run_times": {"this_property": ["r²SCAN+U finite-difference Γ-point phonons with their ground state (28 atoms, 128 k-points, spin-polarised): 91 min on 16 vCPUs (AMD EPYC).", "r²SCAN+U single point with Berry-phase polarisation, 43 runs (28 atoms, 224 k-points, spin-polarised): 4.5 to 13 min each on 16 vCPUs (AMD EPYC), summing to 6.8 h.", "HSE06 single point (28 atoms, 24 k-points, spin-polarised): 8.2 min on 16 vCPUs (AMD EPYC).", "HSE06 DFPT permittivity and Born charges with their ground state (28 atoms, 24 k-points, spin-polarised): 65 min on 32 vCPUs (AMD EPYC).", "PBEsol+U single point, 2 runs (28 atoms, 36 k-points, spin-polarised): 25 to 26 s each on 4 vCPUs (AMD EPYC).", "PBEsol+U single point (28 atoms, 128 k-points, spin-polarised): 25 s on 16 vCPUs (AMD EPYC).", "PBEsol+U search for the lowest filling of the orbitals (28 atoms, 8 k-points, spin-polarised, light settings): 30 s on 4 vCPUs (AMD EPYC).", "PBEsol+U relaxation (28 atoms, 60 k-points, spin-polarised, 8 steps): 30 s on 16 vCPUs (AMD EPYC).", "PBEsol+U single point with band energies, 3 runs (28 atoms, 128 k-points, spin-polarised): from 27 s (bands at 20 k-points) to 57 s (bands at 152 k-points) on 16 vCPUs (AMD EPYC), summing to 2.2 min.", "PBEsol+U DFPT Γ-point phonons, permittivity and Born charges with their ground state (28 atoms, 128 k-points, 128-point k-mesh for the field's response in a reduced basis, spin-polarised): 1.8 h on 32 vCPUs (AMD EPYC).", "Together these used 227 vCPU-hours."]}}